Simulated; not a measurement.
{"formula": "CaRh6Bi4", "space_group": "P-6m2", "property": "plasma frequency and Fermi velocity", "method": {"name": "r²SCAN", "program": "The DFT code and BoltzTraP2 26.3.1", "known_error": "In our tests on 28 metals, its plasma frequencies missed the measured ones by 13% in the median and were mostly too high, most of all in the magnets Fe and FeSn, at 1.7 and 2.6 times the measured."}, "notes": ["BoltzTraP2 interpolated the bands from 561 irreducible k-points. The sums over the Fermi surface are at 300 K, without spin–orbit coupling. The plasma frequency is Drude's, unscreened. All electrons are taken to have one mean free path λ, which isn't calculated. Correlations that make electrons heavier are left out."], "structure": {"cell": {"a": 7.806, "c": 4.098}, "sites": [["Ca", "1a", 0, 0, 0], ["Rh", "3j", 0.5373, 0.4627, 0], ["Rh", "3k", 0.2028, 0.7972, 0.5], ["Bi", "1c", "1/3", "2/3", 0], ["Bi", "3k", 0.8122, 0.1878, 0.5]], "relaxed_in": "r²SCAN", "starting_structure": "a calculated one from the Alexandria database"}, "values": {"plasma_frequency_eV": 2.89, "rms_fermi_velocity_1e5_m_per_s": 3.66, "resistivity_times_mean_free_path_1e-16_ohm_m2": 22.9, "lowest_plasma_frequency_eV": 2.77, "highest_plasma_frequency_eV": 3.12, "resistivity_times_mean_free_path_along_best_axis_1e-16_ohm_m2": 20.6, "resistivity_times_mean_free_path_along_worst_axis_1e-16_ohm_m2": 24.2}, "ground_state": {"method": "r²SCAN", "program": "dft", "energy_above_hull_meV_per_atom": 79, "magnetic_order": "none"}, "notes_on_the_results": {"notes": ["The plasma frequency is 2.77 eV in the ab plane and 3.12 along c, with a root mean square of 2.89. On their own k-mesh, these sums have 0.47 states per eV and atom at the Fermi level.", "The resistivity times λ is 24.2 × 10⁻¹⁶ Ω m² in the ab plane and 20.6 along c, with a harmonic mean of 22.9."]}, "run_times": {"this_property": ["r²SCAN single point with band energies (11 atoms, 250 k-points, bands at 42 k-points): 36 s on 4 vCPUs (Intel Xeon).", "r²SCAN single point with band energies, 6 runs (11 atoms, 250 k-points): from 15 s (bands at 108 k-points) to 87 s (bands at 320 k-points) on 16 vCPUs, summing to 4.7 min.", "BoltzTraP2, band interpolation and Boltzmann transport, 4 runs (11 atoms, 5 bands): from 4 s (42 irreducible k-points) to 8 s (561 irreducible k-points) on 4 vCPUs (AMD EPYC), summing to 20 s.", "Together these used 79 vCPU-minutes."]}}